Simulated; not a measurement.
{"formula": "Y2Ag3ScTe6", "space_group": "C2/m", "property": "band gap", "method": {"name": "HSE06, without phonons or spin–orbit coupling, but for the values that name the coupling", "program": "dft", "known_error": "In our tests on 80 compounds of Cu or Ag, HSE06 missed the measured gap by 0.35 eV on average, and was usually too narrow."}, "notes": ["The change that spin–orbit coupling makes to the gap is from HSE06 made self-consistent with it.", "Coordinates of k are in the reciprocal axes of the conventional cell."], "values": {"band_gap_eV": 1.17, "gap_type": "indirect", "valence_top_at": "zone-boundary point k = (1, 0, −0.5)", "conduction_bottom_at": "zone-boundary point k = (0.5, 0.5, 0)", "least_direct_gap_eV": 1.65, "least_direct_gap_at": "zone-boundary point k = (1, 0, −0.5)", "band_gap_with_spin_orbit_eV": 0.93, "least_direct_gap_with_spin_orbit_eV": 1.41}, "structure": {"cell": {"a": 18.908, "b": 4.291, "c": 8.459, "beta": 102.52}, "sites": [["Ag", "2a", 0, 0, 0], ["Ag", "4i", 0.3103, 0, 0.6953], ["Y", "4i", 0.3303, 0, 0.1885], ["Sc", "2c", 0, 0, 0.5], ["Te", "4i", 0.159, 0, 0.5479], ["Te", "4i", 0.1625, 0, 0.0707], ["Te", "4i", 0.4966, 0, 0.2573]], "relaxed_in": "r²SCAN+rVV10", "starting_structure": "a calculated one from the Alexandria database"}, "ground_state": {"method": "r²SCAN+rVV10", "program": "dft", "energy_above_hull_meV_per_atom": 64, "band_gap_eV": 0.77, "band_gap_with_spin_orbit_eV": 0.56, "magnetic_order": "none"}, "run_times": {"this_property": ["HSE06 single point with band energies, 2 runs (12 atoms): 18 s (15 k-points, bands at 2 k-points) and 36 s (64 k-points, bands at 7 k-points) on 16 vCPUs (AMD EPYC).", "HSE06 single point (12 atoms, 64 k-points): 37 s on 16 vCPUs (AMD EPYC).", "HSE06+SOC single point with band energies (12 atoms, 15 k-points, bands at 2 k-points): 93 s on 32 vCPUs (AMD EPYC).", "Together these used 74 vCPU-minutes."]}}